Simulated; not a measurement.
{"material": "amorphous SiO₂/largely crystalline HfO₂ with an oxide layer of 50% Cs and 50% Gd", "family": "dipole layers between amorphous silica and largely crystalline hafnia", "design": {"dopant": "Gd", "codopant": "Cs", "share": 50}, "added_cations_1e14_per_cm2": {"Cs": 3.63, "Gd": 3.63}, "method": "Learned potentials made this structure. NEP89 quenched the two films, and PET-MAD relaxed them, and then, with every mass set to 25 u, melted the middle of the stack at 5000 K, held it at 3200 K for 4.5 ps, cooled it to 1400 K in 9 ps and then to 100 K, and relaxed it. r²SCAN in VASP at 420 eV (PAW, Γ point, dipole correction) then relaxed it for up to 12 steps, towards 0.12 eV/Å. Atoms tagged 0 stayed where the potentials put them, and those tagged 2 moved as one body. A threshold shift is the vacuum step of a blank, which is the same stack with a layer of HfO₂, less this stack's. The learned potential is poor for open 4f shells, so it melted Y in place of Gd, and only the DFT relaxation tells the two apart. There Gd is trivalent, with its 4f electrons held in the core, so their levels are left out of the gap. Our DFT code has no PAW file of Eu, Gd or Yb with 4f in the core, so VASP calculated these cells. The undoped ones are our DFT code's.", "check_against_measurements": "This method missed its check: for six elements, differences between mean shifts were 0.32 V off, where 0.25 was allowed and predicting no change gives 0.44. That supports a large change's direction, and not its size. The other quantities are unchecked. No measured shift was compared for Cs. Measured with Gd alone, in other stacks: about −0.35 V from a cap of unknown dose, though +0.11 V without the gate's silicon overlayer (Caraveo-Frescas et al., Applied Physics Letters, 2012).", "limits": "There is no silicon channel, gate metal or fixed charge, and the layer was put at the interface by hand. The potentials have no explicit long-range electrostatics. PET-MAD's energies favour large dipoles more than r²SCAN's do, so it probably exaggerates differences between layers. The slab's free faces can set its gap. The melt's height is fixed by an assumed volume for each oxide, which the added thickness mostly repeats.", "note": "This is one small glass. Its step scatters from glass to glass by 0.6 to 1.2 V, depending on the layer, so only the mean of many is a prediction. A state's shares are of its weight inside VASP's PAW spheres, and another division would give other shares.", "zero_of_the_shifts": "The blank only adds HfO₂ to HfO₂, which should shift nothing, yet its vacuum step lies 0.26 ± 0.05 V from that of the stack with no layer, for an unknown cause. So the zero of these shifts is unsure by about that much, and those from the blank were mostly more negative than the measured ones.", "threshold_shift_of_all_cells_V": {"mean": -1.103, "standard_error": 0.09, "cells": 126, "mean_from_the_stack_with_no_layer": -0.842}, "r2SCAN": {"vacuum_step_hafnia_less_silica_eV": -0.738, "slab_gap_eV": 3.986, "highest_filled_state_shares": {"O": 0.98, "Si": 0.01, "Hf": 0.0, "Cs": 0.01, "Gd": 0.0}, "lowest_empty_state_shares": {"O": 0.21, "Si": 0.0, "Hf": 0.72, "Cs": 0.03, "Gd": 0.05}, "threshold_shift_V": -0.907, "largest_force_left_eV_per_angstrom": 0.266, "dopants": {"Cs": {"effective_coordination_number": 6.16, "oxygen_bond_angstrom": 3.091, "share_of_its_oxygens_on_Si": 0.7, "share_of_its_oxygens_on_Hf": 0.3}, "Gd": {"effective_coordination_number": 4.73, "oxygen_bond_angstrom": 2.271, "share_of_its_oxygens_on_Si": 0.47, "share_of_its_oxygens_on_Hf": 0.53}}, "Si_O_Si_bridges": 44, "oxygens_on_one_Si": 8, "O_O_bonds": 0}, "structure_from_the_learned_potentials": {"cell_angstrom": [10.5, 10.5, 30.0], "elements": "O O O O O O Si Si Si O O O Si O Si Si Si Si O O O O O Si O O O Si O O Si O O O Si O O O Si O O Si O O O O O Si Si O Si O O O O O Si O O Si O Si O Si Si Si O O Si O O O O Hf Hf O Hf Hf O O Hf O O O Hf O O O O O O O Hf O Hf O O O O O Hf Hf O O O Hf Hf Hf O Hf O Hf O O O Hf O Hf O O O O O Hf O O O O O Hf O O Hf O Hf O O O Hf O O Hf Hf O O Cs O O Gd Gd O Cs O O O O Cs Cs Gd Gd", "tags": "1100110000001101000110000111010110110110110000010000101110000101010101111222211212222121212221212122212221121111211212122121111222121111111122121111111111111111", "positions_angstrom": [[1.335, 6.229, 12.317], [3.243, 5.296, 10.747], [2.245, 6.961, 6.091], [9.739, 0.756, 5.304], [0.043, 1.174, 10.835], [5.204, 1.545, 12.466], [4.377, 3.445, 6.872], [8.325, 4.834, 6.652], [2.793, 5.748, 7.019], [3.972, 4.904, 6.24], [1.731, 2.239, 8.942], [9.006, 8.667, 5.632], [4.03, 0.734, 11.839], [3.892, 9.661, 12.482], [6.05, 4.673, 8.88], [7.441, 9.632, 11.719], [5.438, 9.182, 6.708], [8.047, 7.608, 6.429], [8.058, 1.578, 7.075], [1.144, 3.758, 11.022], [4.046, 7.8, 10.689], [2.16, 9.079, 7.841], [0.265, 2.458, 6.881], [9.608, 6.411, 8.663], [4.755, 3.789, 8.432], [9.28, 5.805, 10.158], [6.353, 8.378, 12.038], [10.356, 10.08, 11.101], [3.973, 8.956, 6.033], [8.973, 3.954, 12.084], [6.451, 1.424, 6.952], [8.881, 9.381, 10.928], [2.649, 3.981, 13.028], [10.213, 9.863, 7.511], [9.599, 3.307, 13.548], [9.652, 3.171, 9.621], [1.187, 9.284, 5.434], [5.517, 5.99, 9.624], [2.184, 2.445, 13.439], [9.506, 5.06, 7.765], [9.875, 4.497, 14.567], [2.042, 4.886, 11.793], [5.422, 9.258, 8.351], [1.712, 4.614, 7.491], [3.032, 2.526, 6.758], [6.487, 8.022, 6.302], [5.645, 2.652, 6.24], [3.962, 6.428, 9.828], [9.346, 2.083, 6.214], [3.34, 6.514, 8.331], [2.411, 8.58, 6.305], [6.914, 4.845, 7.499], [7.184, 4.112, 9.993], [8.411, 7.38, 8.038], [0.779, 9.368, 9.994], [6.639, 10.399, 10.547], [0.58, 2.53, 10.117], [0.404, 7.352, 8.434], [8.251, 6.157, 5.715], [1.647, 2.975, 7.513], [6.047, 0.08, 6.149], [4.718, 8.251, 12.138], [5.942, 1.275, 8.485], [8.769, 4.239, 10.468], [10.173, 9.781, 5.89], [5.494, 0.034, 9.412], [8.738, 3.546, 5.731], [4.13, 0.388, 10.218], [0.667, 8.96, 8.455], [0.511, 2.356, 13.456], [4.113, 7.329, 13.297], [2.78, 2.039, 14.862], [2.634, 1.831, 19.549], [2.001, 4.404, 23.164], [8.998, 4.397, 23.17], [0.249, 0.262, 22.872], [0.254, 6.987, 24.265], [7.36, 8.33, 20.506], [3.891, 4.24, 19.022], [7.252, 5.513, 22.885], [7.228, 2.944, 20.296], [7.252, 0.264, 22.879], [5.503, 5.843, 24.696], [0.233, 2.984, 22.681], [3.75, 1.734, 24.265], [8.954, 3.782, 21.001], [1.999, 0.594, 24.682], [1.324, 0.643, 17.426], [5.497, 3.032, 24.649], [2.064, 4.061, 21.08], [2.009, 8.287, 24.628], [3.768, 8.236, 22.676], [0.245, 1.735, 24.264], [0.368, 4.669, 19.088], [3.759, 6.989, 24.264], [5.714, 7.009, 20.649], [9.004, 8.284, 24.642], [6.82, 9.186, 18.783], [2.005, 5.847, 24.688], [1.992, 3.034, 24.631], [5.504, 9.649, 23.16], [0.29, 3.254, 20.455], [9.0, 0.589, 24.69], [3.753, 0.264, 22.87], [5.509, 8.285, 24.64], [5.565, 0.214, 19.114], [0.048, 8.017, 20.552], [5.503, 4.398, 23.173], [1.971, 4.265, 17.072], [3.76, 8.127, 20.466], [1.939, 9.45, 21.044], [5.482, 5.46, 19.45], [5.495, 0.589, 24.688], [7.68, 1.38, 19.048], [5.52, 4.238, 21.06], [7.248, 1.735, 24.272], [9.022, 9.429, 21.091], [9.0, 9.648, 23.163], [1.882, 6.981, 20.31], [9.007, 5.842, 24.694], [3.758, 2.985, 22.684], [9.595, 2.662, 17.156], [3.756, 5.511, 22.88], [0.068, 8.279, 16.781], [0.976, 8.575, 15.011], [5.46, 1.775, 20.434], [9.397, 6.82, 16.468], [8.991, 3.032, 24.648], [7.246, 2.982, 22.687], [2.002, 9.653, 23.156], [0.214, 9.12, 18.82], [0.25, 5.51, 22.879], [3.809, 2.975, 20.608], [3.64, 9.612, 19.081], [2.189, 5.605, 18.679], [9.384, 10.144, 16.399], [8.611, 2.158, 14.055], [8.885, 7.054, 20.144], [1.743, 0.055, 19.298], [5.441, 9.519, 21.008], [0.248, 8.234, 22.679], [7.256, 6.989, 24.271], [9.475, 0.988, 17.976], [7.258, 8.233, 22.682], [1.441, 6.932, 17.429], [8.899, 6.908, 13.429], [4.004, 6.788, 18.808], [6.993, 4.327, 18.902], [2.82, 2.229, 17.041], [10.285, 4.739, 16.744], [0.391, 9.719, 12.582], [6.141, 1.076, 15.054], [0.05, 1.385, 19.731], [7.944, 10.097, 13.17], [2.58, 1.416, 12.216], [4.717, 1.116, 17.579], [4.006, 8.358, 16.349], [5.679, 4.291, 12.742], [9.734, 0.308, 14.273], [1.941, 8.144, 13.146]]}, "structure_after_r2SCAN": {"cell_angstrom": [10.5, 10.5, 30.0], "elements": "O O O O O O Si Si Si O O O Si O Si Si Si Si O O O O O Si O O O Si O O Si O O O Si O O O Si O O Si O O O O O Si Si O Si O O O O O Si O O Si O Si O Si Si Si O O Si O O O O Hf Hf O Hf Hf O O Hf O O O Hf O O O O O O O Hf O Hf O O O O O Hf Hf O O O Hf Hf Hf O Hf O Hf O O O Hf O Hf O O O O O Hf O O O O O Hf O O Hf O Hf O O O Hf O O Hf Hf O O Cs O O Gd Gd O Cs O O O O Cs Cs Gd Gd", "tags": "1100110000001101000110000111010110110110110000010000101110000101010101111222211212222121212221212122212221121111211212122121111222121111111122121111111111111111", "positions_angstrom": [[1.23, 6.232, 12.209], [3.225, 5.306, 10.737], [2.245, 6.961, 6.091], [9.739, 0.756, 5.304], [-0.041, 1.182, 10.774], [5.081, 1.652, 12.355], [4.377, 3.445, 6.872], [8.325, 4.834, 6.652], [2.793, 5.748, 7.019], [3.972, 4.904, 6.24], [1.731, 2.239, 8.942], [9.006, 8.667, 5.632], [3.944, 0.775, 11.742], [3.85, 9.722, 12.427], [6.05, 4.673, 8.88], [7.383, 9.604, 11.686], [5.438, 9.182, 6.708], [8.047, 7.608, 6.429], [8.058, 1.578, 7.075], [1.088, 3.784, 10.949], [3.993, 7.824, 10.652], [2.16, 9.079, 7.841], [0.265, 2.458, 6.881], [9.608, 6.411, 8.663], [4.755, 3.789, 8.432], [9.255, 5.793, 10.14], [6.279, 8.359, 11.993], [10.283, 10.096, 11.052], [3.973, 8.956, 6.033], [8.918, 3.912, 11.999], [6.451, 1.424, 6.952], [8.815, 9.38, 10.862], [2.569, 3.995, 12.972], [10.213, 9.863, 7.511], [9.505, 3.266, 13.443], [9.628, 3.164, 9.54], [1.187, 9.284, 5.434], [5.51, 5.989, 9.628], [2.099, 2.444, 13.307], [9.506, 5.06, 7.765], [9.72, 4.468, 14.457], [1.985, 4.898, 11.731], [5.422, 9.258, 8.351], [1.712, 4.614, 7.491], [3.032, 2.526, 6.758], [6.487, 8.022, 6.302], [5.645, 2.652, 6.24], [3.954, 6.435, 9.824], [9.346, 2.083, 6.214], [3.34, 6.514, 8.331], [2.411, 8.58, 6.305], [6.914, 4.845, 7.499], [7.161, 4.092, 9.97], [8.411, 7.38, 8.038], [0.749, 9.368, 9.99], [6.565, 10.415, 10.562], [0.545, 2.528, 10.078], [0.404, 7.352, 8.434], [8.251, 6.157, 5.715], [1.647, 2.975, 7.513], [6.047, 0.08, 6.149], [4.638, 8.293, 12.102], [5.942, 1.275, 8.485], [8.746, 4.216, 10.406], [10.173, 9.781, 5.89], [5.46, 0.04, 9.395], [8.738, 3.546, 5.731], [4.064, 0.388, 10.136], [0.667, 8.96, 8.455], [0.437, 2.375, 13.352], [4.014, 7.378, 13.259], [2.716, 1.965, 14.693], [2.355, 1.731, 19.347], [1.706, 4.315, 22.884], [8.703, 4.308, 22.89], [-0.046, 0.173, 22.592], [-0.04, 6.898, 23.985], [7.099, 8.219, 20.247], [3.611, 4.12, 18.722], [6.957, 5.424, 22.605], [6.913, 2.901, 20.084], [6.957, 0.174, 22.599], [5.209, 5.754, 24.416], [-0.061, 2.895, 22.401], [3.456, 1.645, 23.985], [8.667, 3.683, 20.733], [1.704, 0.505, 24.402], [1.19, 0.528, 17.141], [5.203, 2.943, 24.369], [1.788, 3.983, 20.812], [1.714, 8.198, 24.348], [3.473, 8.147, 22.397], [-0.05, 1.646, 23.984], [0.076, 4.598, 18.921], [3.464, 6.9, 23.984], [5.442, 6.927, 20.334], [8.71, 8.195, 24.362], [6.603, 9.148, 18.554], [1.71, 5.758, 24.408], [1.698, 2.945, 24.351], [5.21, 9.56, 22.88], [0.007, 3.151, 20.228], [8.706, 0.5, 24.41], [3.459, 0.174, 22.59], [5.214, 8.196, 24.36], [5.322, 0.135, 18.944], [-0.215, 7.953, 20.304], [5.209, 4.309, 22.893], [1.632, 4.186, 16.89], [3.463, 8.03, 20.21], [1.645, 9.374, 20.778], [5.18, 5.373, 19.157], [5.201, 0.5, 24.408], [7.365, 1.316, 18.89], [5.215, 4.192, 20.783], [6.953, 1.646, 23.992], [8.73, 9.347, 20.824], [8.705, 9.559, 22.883], [1.601, 6.911, 20.079], [8.712, 5.753, 24.414], [3.464, 2.896, 22.404], [9.267, 2.529, 16.996], [3.461, 5.422, 22.6], [-0.282, 8.192, 16.631], [0.65, 8.534, 14.894], [5.172, 1.72, 20.224], [8.987, 6.786, 16.324], [8.697, 2.943, 24.368], [6.952, 2.893, 22.407], [1.708, 9.564, 22.877], [-0.068, 9.085, 18.598], [-0.044, 5.421, 22.599], [3.524, 2.903, 20.352], [3.381, 9.524, 18.859], [1.89, 5.506, 18.459], [9.092, 10.053, 16.308], [8.521, 2.109, 13.928], [8.63, 6.982, 19.881], [1.49, -0.034, 19.011], [5.169, 9.426, 20.758], [-0.046, 8.146, 22.399], [6.962, 6.9, 23.991], [9.104, 0.88, 17.858], [6.963, 8.144, 22.402], [1.049, 6.816, 17.261], [8.758, 6.848, 13.28], [3.679, 6.687, 18.558], [6.682, 4.232, 18.631], [2.646, 2.187, 16.871], [9.914, 4.712, 16.652], [0.323, 9.736, 12.522], [6.038, 1.033, 14.93], [-0.205, 1.293, 19.474], [7.893, 10.026, 13.142], [2.475, 1.452, 12.047], [4.531, 1.032, 17.404], [3.8, 8.44, 16.192], [5.657, 4.305, 12.75], [9.677, 0.261, 14.254], [1.811, 8.123, 13.101]]}, "run_times": ["melt and quench of 2 cells with the learned potential PET-MAD, 64 runs (160 atoms): 2,176 to 5,678 s each on 4 vCPUs (AMD EPYC, Intel Xeon).", "r²SCAN relaxation in VASP, 126 runs (160 atoms): 1,190 to 7,216 s each on 16 vCPUs (AMD EPYC, Intel Xeon).", "HSE06 single point in VASP, 4 runs (160 atoms): 1,273 to 1,780 s each on 16 vCPUs (AMD EPYC, Intel Xeon)."]}